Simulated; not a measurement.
{"film": "amorphous In–Zn oxide (In:Zn = 2:1)", "defect": "an oxygen vacancy", "method": "Plane-wave PAW DFT in VASP 6.6.1, with the potentials In_d, Ga_d_GW, Zn, O and H, at 450 eV, in a periodic amorphous cell of about 72 metal atoms, made self-consistent at the one k-point (¼, ¼, ¼). Each run begins with a rough one in PBEsol, which in a charged cell gives a BRMIX warning, as it starts from neutral atoms. Every run is a single point at a structure that r²SCAN relaxed in our DFT code, in a cell that a learned potential had quenched. A defect's structure is a minimum from a search about one site. It needn't be the lowest there, nor its charge the stable one. The cell has one defect for about 100 O, and a uniform background cancels any charge. Its O are matched to the perfect film's by the least movement, which also names any vacant site, and a distance from the defect is from the nearest of that site and its H. r²SCAN and LAK are meta-GGAs, and HSE06 is a screened hybrid. A shift is a core electron's binding energy, as XPS sees it, less its element's mean in the perfect cell. An initial-state shift has no hole, and is that of the depth of r²SCAN's 1s level, for the metals too. A shift with the hole comes from the cost in total energy of taking an electron from one atom's O 1s, In 3d, Ga 2p or Zn 2p shell and out of the cell, while the valence electrons relax, without spin, and the atoms and the other core electrons are held. That cost less the 1s level's depth is set against its mean over eight O, or two atoms of that metal, drawn at random from the perfect cell, and the difference is added to the initial-state shift. A defect's cell is aligned with the perfect one on the levels of the half of the atoms that lie furthest from the defect. The atoms described are any hydroxyl's O, the nearest metal to any H on metal and, where electrons are trapped, the nearby metal or pair of metals whose spheres gain most s electrons in r²SCAN. Beside an H, those must also match the metals that hold the electrons in our DFT code. If that leaves no O or no metal, the most changed one is added, which is that within 4 Å whose 1s level the defect moves most, up or down. In, Ga and Zn count as bonded to O within 2.65, 2.35 and 2.5 Å, and to H within 2.45, 2.2 and 2.25, and H to O within 1.3.", "film's_making": "The film is modelled by 8 cubic, periodic and stoichiometric cells of 168 atoms, with no surface and no hydrogen of their own. A learned potential cooled each from a melt, at 30 K/ps from 1,900 to 700 K, at no pressure. Most compositions were cooled more slowly, but those like this one then tend to crystallise. r²SCAN relaxed the cells to zero pressure, though a cube keeps a shear stress of about 1 GPa, and aged them: it put a vacancy (neutral, and +2) or a proton at each O, or a hydride beside each metal atom, relaxed, undid that and relaxed again, and kept any form that was over 0.04 eV lower with no O–O or metal–metal bond. A wider search can still find lower ones. A sputtered or ALD film isn't made so, and its structure may differ.", "known_errors": "An initial-state shift can have the wrong sign beside a defect: in our first 450 or so defects, r²SCAN's hole added 0.4 to 1.0 eV at a hydroxyl, and took 0.3 to 1.0 eV from a metal with trapped electrons, 0.2 ± 0.1 from a hydride's metal and 0.1 ± 0.2 from an O beside a vacancy. Beside a charged defect that was alone, with no free carriers, the shifts would be roughly 0.2 eV higher for each positive charge and lower for each negative one, which can be 100% of them, and that isn't added. The few drawn atoms leave the zero of the shifts with a hole unsure by about 0.04 eV, or 8% of a shift of 0.5 eV. In five defects' cells, a cutoff of 600 eV or four k-points moved r²SCAN's shifts by at most 0.01 eV, or 2% of their mean size. Between gases, such shifts were within about 5% of those of PySCF with all electrons, though each metal had only two or three gases. No larger cell was tried, and no second code has repeated a film.", "lab_check": "Against hydroxyls' measured O 1s shifts in eight crystalline hydroxides and oxyhydroxides, r²SCAN's were 14% (0.16 eV) off on average, mostly too small, which passes our bar of 25%. LAK's and HSE06's were 12% off. In amorphous InGaZnO₄, ZnGa₂O₄ and ZnAl₂O₄, seven separations of O 1s from a metal's line, less the same in that metal's own oxide, were 92% (0.23 eV) off in r²SCAN, which misses that bar, though the sources themselves scatter by 0.1 to 0.3 eV. The shifts of metal–metal bonds in GaSe and InSe had the right sign and were 33% too small, but are too few for a test. No shift at a vacancy or a hydride was checked.", "series": "XPS shifts: oxygen vacancies in amorphous In–Zn oxide (In:Zn = 2:1)", "cell": {"name": "cell 6, site 158", "atoms_with_no_defect": "In48 Zn24 O96", "side_Å": 13.01, "film's_density_g/cm³": 6.48}, "charge": "+2", "metals_about_the_vacant_site_in_the_perfect_film": "In3", "atoms_within_4_Å_of_the_defect_or_described_below,_by_their_numbers_in_this_cell,_xyz_in_Å": "the vacant site: 0.00 0.00 0.00; O 139: -1.29 -0.56 1.23; In 3: 0.50 0.45 1.99; O 137: 2.12 -0.15 0.88; In 1: -2.07 -1.33 -0.57; In 11: 2.62 0.12 -1.09; O 150: -0.87 2.10 1.86; Zn 55: -0.27 -0.69 -2.93; O 131: -0.65 -2.52 -1.56; O 94: 1.24 0.61 -2.71; O 134: -2.05 -0.03 -2.29; Zn 51: 1.05 -3.02 -0.67; O 143: 0.74 -3.10 1.24; In 15: -2.69 0.91 1.91; O 147: 2.41 -1.92 -1.55; O 78: -0.72 3.12 -1.38; Zn 54: -1.54 3.24 0.31; O 152: 1.28 -0.89 3.37; O 111: 2.86 2.22 -1.06; In 14: 2.60 -1.99 1.92; In 22: 1.24 3.04 -2.21", "about_this_form": ["A wider search in r²SCAN has since found a lower form at this site and charge.", "The film doesn't go back once this defect is undone, so its changes include a lasting rearrangement."], "atoms": [{"line": "O 1s of atom 78", "is": "the most changed O within 4 Å", "neighbours_(and_how_many_O_each_metal_has)": "Zn at 1.88 Å (4 O), In at 2.09 Å (5 O), In at 2.13 Å (6 O)", "from_the_defect_Å": 3.49, "in_the_perfect_film": "Zn at 1.97 Å (4 O), Zn at 2.08 Å (4 O), In at 2.12 Å (5 O), In at 2.23 Å (6 O)", "moved_from_there_Å": 0.45, "initial-state_shift_in_r²SCAN_eV": -0.26, "of_which_the_change_from_the_perfect_film_eV": -0.49, "shift_with_the_hole_eV": {"r²SCAN": -0.23, "LAK": -0.21, "HSE06": -0.24}}, {"line": "Zn 2p of atom 54", "is": "the most changed metal within 4 Å", "neighbours": "O at 1.88, 1.91, 2.03 and 2.17 Å; nearest metal In at 3.05 Å", "from_the_defect_Å": 3.6, "in_the_perfect_film": "O at 1.97, 2.00, 2.01 and 2.01 Å; nearest metal Zn at 2.90 Å", "moved_from_there_Å": 0.13, "initial-state_shift_in_r²SCAN_eV": 0.04, "of_which_the_change_from_the_perfect_film_eV": -0.31, "shift_with_the_hole_eV": {"r²SCAN": 0.08, "LAK": 0.06, "HSE06": 0.09}}], "other_atoms_within_4_Å": {"columns": "the atom (and its neighbours), its distance from the defect in Å, its initial-state shift in r²SCAN, and the change in that from the perfect film, in eV", "rows": ["O 139 (In3, was In3Zn) 1.87 0.33 0.33", "In 3 (5 O, was 6 O) 2.10 0.31 0.00", "O 137 (In3, was In4) 2.30 0.12 0.21", "In 1 (5 O) 2.53 0.20 0.05", "In 11 (5 O) 2.84 -0.14 0.22", "O 150 (In3Zn) 2.94 0.74 0.13", "Zn 55 (4 O) 3.02 0.33 0.23", "O 131 (In2Zn2) 3.03 0.23 0.09", "O 94 (In3Zn, was In2Zn) 3.04 0.36 0.45", "O 134 (In3Zn) 3.07 -0.05 0.23", "Zn 51 (4 O) 3.26 -0.32 -0.02", "O 143 (In3Zn) 3.42 -0.17 -0.04", "In 15 (5 O, was 6 O) 3.42 0.27 0.07", "O 147 (In2Zn, was In2Zn2) 3.45 0.15 0.07", "O 152 (In3Zn) 3.72 -0.41 -0.13", "O 111 (In4) 3.77 -0.03 -0.11", "In 14 (6 O) 3.80 -0.26 0.11", "In 22 (6 O) 3.96 0.39 0.04"]}, "initial-state_shifts_in_r²SCAN_of_the_cell's_95_O": {"mean_change_from_the_perfect_film_of_the_11_within_4_Å_eV": 0.07, "greatest_eV": {"here": 1.04, "at_the_same_sites_in_the_perfect_film": 0.66}, "number_over_+0.8_eV": {"here": 3, "at_the_same_sites_in_the_perfect_film": 0}}, "rough_addition_to_the_shifts_beside_the_defect_if_it_were_alone,_with_no_background_or_free_carriers,_as_a_point_charge_in_the_film's_calculated_static_permittivity_eV": 0.36, "mean_seconds_for_one_hole_on_16_vCPUs,_with_the_last_two_starting_from_r²SCAN's_orbitals": {"the start in PBEsol": 194, "r²SCAN": 346, "LAK": 412, "HSE06": 1874}, "run_times": ["r²SCAN ground state, with core levels and field gradients, in VASP, 2 runs (167 to 168 atoms): 520 to 589 s each on 16 vCPUs (AMD EPYC, Intel Xeon).", "single points with a core hole in r²SCAN, then LAK, then HSE06, in VASP, 2 runs (167 atoms): 2,407 to 3,247 s each on 16 vCPUs (AMD EPYC, Intel Xeon).", "LAK ground state, with core levels and field gradients, in VASP (167 atoms): 601 s on 16 vCPUs (Intel Xeon).", "HSE06 ground state, with core levels and field gradients, in VASP (167 atoms): 2,451 s on 16 vCPUs (Intel Xeon)."]}